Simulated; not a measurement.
{"formula": "La2Nd2H", "space_group": "P4/mmm", "property": "vacancy", "of": {"defect": "La vacancy", "charge": 0}, "method": {"name": "r²SCAN+rVV10 supercell, relaxed in a fixed cell", "program": "our DFT code", "known_error": "In 25 pure metals the vacancy's energy was 0.3 eV from the measured one on average and up to 1.1 eV off; no alloy or metallic compound was checked, and of magnetic compounds only two oxides, whose O vacancies were 0.3 and 0.9 eV too high."}, "notes": ["It is in a supercell of 60 atoms that repeats every 10.5 Å.", "Its cell was run without spin, so no moment was looked for.", "The 4f electrons of Nd are held in the core, so their moments are left out, and their number can't change beside a vacancy.", "In the compound the chemical potential of La is at most its element's, and wherever it is lower, the vacancy costs less by as much.", "The remaining notes are on the crystal's structure and ground state.", "Nd is calculated as trivalent, with its 4f electrons held in the core, so their moment and levels are left out. Its PAW file is pslibrary's, regenerated with an added f projector that was set by agreement with VASP."], "caution": "Some of these results are doubtful; see the notes after them.", "structure": {"cell": {"a": 5.245, "c": 5.183}, "sites": [["La", "2e", 0, 0.5, 0.5], ["Nd", "1a", 0, 0, 0], ["Nd", "1c", 0.5, 0.5, 0], ["H", "1b", 0, 0, 0.5]], "relaxed_in": "r²SCAN+rVV10", "starting_structure": "a calculated one from the Alexandria database"}, "values": {"formation_energy_with_its_atom_put_in_its_element_eV": 1.68, "the_same_with_no_atom_moved_eV": 1.8, "element_as": "double hcp La (space group P6_3/mmc)", "change_of_net_moment_without_4f_moments_muB": null}, "ground_state": {"method": "r²SCAN+rVV10", "program": "our DFT code", "energy_above_hull_meV_per_atom": 30, "magnetic_order_without_4f_moments": "none"}, "notes_on_the_results": {"notes": ["The energy with no atom moved is rough, since it adds the gain by relaxing as found on the relaxation's coarser k-points.", "Relaxing moves the nearest atoms: 2 H by 0.15 Å outwards.", "The final run's finer k-points lowered the vacancy's energy by 0.09 eV, which is included. A learned potential (PET-OMat) gave DFT its first guess, and found no other low minimum by pushing the atoms around this vacancy."]}, "run_times": {"this_property": ["The learned potential PET-OMat, relaxations of a supercell with a vacancy (59 atoms, 1 defect position): 25 s on 16 vCPUs (AMD EPYC).", "Our DFT code, r²SCAN+rVV10 relaxation in a fixed cell, 2 runs (8 k-points, 4 steps): 56 s (60 atoms) and 96 s (59 atoms) on 16 vCPUs (Intel Xeon).", "Our DFT code, r²SCAN+rVV10 single point, 2 runs (5 atoms): 7 s (96 k-points) and 26 s (1,152 k-points) on 4 vCPUs (Intel Xeon).", "Our DFT code, r²SCAN+rVV10 single point, 2 runs (59 atoms): 43 s (8 k-points) and 2.3 min (96 k-points) on 16 vCPUs (Intel Xeon).", "Together these used 98 vCPU-minutes.", "Its runs, timed or not, include those on the perfect crystal, but not any shared ones behind its element's energy."]}}